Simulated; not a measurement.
{"formula": "CsK2TiF6", "space_group": "P2_1/c", "property": "magnetic ground state among collinear orders", "method": {"name": "r²SCAN+U (U = 1.4 eV on Ti)", "program": "dft", "known_error": "On oxides and halides with a U in our tests, it told rightly whether a magnet has a net moment or is an antiferromagnet in 158 of 184, missed measured ordered moments by 0.3 μB on average, and gave an order to 10 of 11 that really have none. Its competing phases and elements may have used any of our builds. Put on one zero, their energies agreed within 0.13 meV per atom in nine of ten, but about one magnetic run in fifty ended in another state."}, "notes": ["The moments are spins alone, and a site's is that within a sphere whose radius is about 0.4 of its atom's shortest bond.", "This is the lowest state found from nine collinear starts.", "In our tests on five chlorides and bromides, the gap in r²SCAN with a U was up to 1.5 eV too narrow. We have tested no fluoride, whose gap may be several eV too narrow.", "A U can give moments to a compound with one d electron that really has none, as it does the metal SrVO₃, and VO₂, whose ions really pair."], "caution": "Some of these results are doubtful; see the notes after them.", "structure": {"cell": {"a": 6.233, "b": 6.789, "c": 10.773, "beta": 124.6}, "sites": [["Cs", "2a", 0, 0, 0], ["K", "4e", 0.218, 0.0284, 0.728], ["Ti", "2d", 0.5, 0, 0.5], ["F", "4e", 0.215, 0.1432, 0.4869], ["F", "4e", 0.2393, 0.7167, 0.8769], ["F", "4e", 0.4365, 0.1235, 0.3147]], "relaxed_in": "r²SCAN+U (U = 1.4 eV on Ti)", "starting_structure": "a calculated one from the Alexandria database"}, "values": {"magnetic_order": "ferromagnetic", "kind_of_order_is_decided_in_this_method": false, "net_moment_μB_per_formula_unit": 1.0, "magnetisation_T": 0.062, "site_moments_μB": {"Ti": 0.72}}, "ground_state": {"method": "r²SCAN+U", "program": "dft", "energy_above_hull_meV_per_atom": 47}, "notes_on_the_results": {"notes": ["The lowest orders that were compared lie within 1 meV per magnetic atom of each other, so in this method the crystal would order only below about 10 K, if at all, unless other pairs of spins couple more strongly.", "The magnetic order is undecided, since the lowest states are too close to rank with confidence. One of them has opposed spins and no net moment, and the values are for another.", "The electrons with a U may settle in several states, and this is the lowest that a search found in this cell."]}}